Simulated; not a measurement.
{"formula": "CrTe2", "space_group": "Cmce", "property": "relaxed structure and formation energy", "method": {"name": "r²SCAN+rVV10", "program": "dft", "known_error": "On layered crystals in our tests, it missed measured formation enthalpies by 0.08 eV per atom and volumes by 1.9% on average. Its competing phases and elements may have used any of our builds. Put on one zero, their energies agreed within 0.13 meV per atom in nine of ten, but about one magnetic run in fifty ended in another state."}, "notes": ["A learned potential took the relaxation's first steps, and DFT finished it. No distortion of lower symmetry was looked for, except any that an order of spins or orbitals brings, so the crystal may be unstable against one.", "The values with spin–orbit coupling rest on a further run, with no atom moved and the spins started along c. All the others leave it out.", "The hull is built from a list of measured and predicted phases of these elements, in the same method. Most of those were relaxed by a learned potential and then loosely by DFT, which in a few left the potential's cell as it was.", "In our tests the cohesive energies of 22 transition metals missed by 0.4 eV per atom on average, and a compound carries its elements' errors in proportion.", "The states at the Fermi level are averaged over about 0.1 eV.", "The formation energy is relative to antiferromagnetic bcc Cr and trigonal Te.", "r²SCAN+rVV10 can give a metal moments that are too large, or that the real one lacks, and can choose the wrong order.", "r²SCAN's large moments on Cr made several metals' volumes over 5% too large in our tests."], "caution": "Some of these results are doubtful; see the notes after them.", "structure": {"cell": {"a": 3.831, "b": 6.601, "c": 12.615}, "sites": [["Cr", "4a", 0, 0, 0], ["Te", "8f", 0, 0.1663, 0.3769]], "relaxed_in": "r²SCAN+rVV10", "before_relaxation": {"source": "a calculated one from the Alexandria database", "space_group": "Cmce", "cell": {"a": 3.805, "b": 6.59, "c": 12.951}, "sites": [["Cr", "4a", 0, 0, 0], ["Te", "8f", 0, 0.1668, 0.3787]]}}, "values": {"formation_energy_eV_per_atom": -0.35, "energy_above_hull_meV_per_atom": 33, "cohesive_energy_eV_per_atom": 3.27, "band_gap_eV": 0.0, "states_at_fermi_level_per_eV_per_atom": 0.44, "unenhanced_sommerfeld_coefficient_mJ_per_K2_per_mol_of_atoms": 1.04, "density_g_per_cm3": 6.4, "volume_Å3_per_atom": 26.59, "magnetic_order": "ferromagnetic", "kind_of_order_is_decided_in_this_method": false, "net_moment_μB_per_formula_unit": 2.55, "formation_energy_with_spin_orbit_eV_per_atom": -0.353, "band_gap_with_spin_orbit_eV": 0.0, "states_at_fermi_level_with_spin_orbit_per_eV_per_atom": 0.45, "dimensions_of_bonding": 2, "is_polar": false, "nearest_neighbours_Å": {"Cr–Te": 2.69}, "neighbours": {"Cr": "6 Te (2 at 2.69 and 4 at 2.70 Å) [CrTe₆ octahedron]", "Te": "3 Cr (1 at 2.69 and 2 at 2.70 Å)"}, "shortest_distances_of_other_pairs_Å": {"Cr–Cr": 3.82}, "lowest_mixture_of_other_formulas": [{"formula": "Cr5Te8", "space_group": "C2/m", "share_of_atoms": 0.867, "formation_energy_eV_per_atom": -0.442, "structure_is_from": "the Materials Project"}, {"formula": "Te", "share_of_atoms": 0.133}], "energy_above_that_mixture_meV_per_atom": 33}, "measured": ["Measured on CrTe2 (P-3m1): saturation moment per atom 0.7 μB (magnetisation).", "Measured on CrTe2 (P-3m1): saturation moment per atom 0.5667 μB."], "notes_on_the_results": {"notes": ["In a separate calculation of its elastic constants at 0 K, a strain lowered the structure's energy, so it came out mechanically unstable. These values are for it undistorted.", "Through its 6 Te, Cr shares edges with 6 Cr.", "The strongest bonds, judged by their lengths, form layers, and the shortest contact between those is Te–Te at 3.73 Å.", "Another structure of this formula, one from the Materials Project in space group P-3m1, lies 15 meV per atom below the crystal. That structure has a formation energy of −0.365 eV per atom and 26.0 Å³ per atom, and is listed with 3 atoms in its primitive cell. On its own mesh of k-points, that structure's gap is zero in r²SCAN+rVV10 (a full calculation may find another magnetic order, and a gap that differs by about 1 eV).", "The magnetic order is undecided, since the lowest states are too close to rank with confidence."]}, "run_times": {"relaxation_and_ground_state": ["The learned potential PET-OMat, first guess at the structure, which DFT may not use (6 atoms): 8 s on 4 vCPUs (AMD EPYC).", "r²SCAN+rVV10 single point, 5 runs (6 atoms): from 9 s (300 k-points, light settings) to 17 s (360 k-points, spin-polarised, light settings) on 4 vCPUs (AMD EPYC), summing to 68 s.", "r²SCAN+rVV10 single point, 11 runs (spin-polarised, light settings): from 6 s (6 atoms, 300 k-points) to 36 s (24 atoms, 96 k-points) on 16 vCPUs (AMD EPYC), summing to 2.4 min.", "r²SCAN+rVV10 relaxation, 6 runs (spin-polarised): from 12 s (6 atoms, 300 k-points, 2 steps) to 40 s (12 atoms, 270 k-points, 4 steps) on 16 vCPUs (AMD EPYC), summing to 2.4 min.", "r²SCAN+rVV10 single point with band energies (6 atoms, 540 k-points, bands at 243 k-points, spin-polarised): 21 s on 16 vCPUs (AMD EPYC).", "r²SCAN+rVV10 single point with density of states (6 atoms, 128 k-points, 1,024-point k-mesh for the density of states, spin-polarised): 14 s on 16 vCPUs (AMD EPYC).", "r²SCAN+rVV10+SOC single point with density of states (6 atoms, 128 k-points, 1,024-point k-mesh for the density of states): 26 s on 16 vCPUs (AMD EPYC).", "Together these used 97 vCPU-minutes."]}}